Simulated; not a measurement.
{"formula": "KBeInCl4", "space_group": "P2_1/m", "property": "band gap under pressure", "method": {"name": "r²SCAN+rVV10, from cells of slightly less and more volume with the shape and atoms relaxed, at 0 K", "program": "dft", "known_error": "In our tests of r²SCAN on nine mostly stiff crystals without moments, the gap's dE/d ln V was on average 1.0 eV from the measured one and its dE/dP 7 meV per GPa, though a soft crystal's error per GPa can be many times that."}, "notes": ["The remaining notes are on the crystal's structure and ground state.", "The gap of a halide in r²SCAN+rVV10 is typically 25 to 35% too narrow, by our tests."], "caution": "Some of these results are doubtful; see the notes after them.", "values": {"gap_slope_with_pressure_meV_per_GPa": null, "gap_slope_with_log_volume_eV": null, "least_direct_gap_slope_with_log_volume_eV": 2.1, "hydrostatic_bulk_modulus_GPa": 17.3}, "structure": {"cell": {"a": 6.345, "b": 6.669, "c": 8.917, "beta": 109.44}, "sites": [["K", "2e", 0.2049, 0.25, 0.0261], ["Be", "2e", 0.8241, 0.25, 0.2251], ["In", "2e", 0.315, 0.25, 0.5831], ["Cl", "2e", 0.5978, 0.25, 0.3383], ["Cl", "2e", 0.677, 0.25, 0.9839], ["Cl", "4f", -0.0257, 0.5064, 0.712]], "relaxed_in": "r²SCAN+rVV10", "starting_structure": "a calculated one from the Alexandria database"}, "ground_state": {"method": "r²SCAN+rVV10", "program": "dft", "energy_above_hull_meV_per_atom": 0, "band_gap_eV": 4.25, "magnetic_order": "none"}, "notes_on_the_results": {"notes": ["With 2% less and more volume (steps of 0.02 in ln V), and the shape and atoms relaxed, the pressure changes by +0.37 and −0.32 GPa, which is a bulk modulus of 17.3 GPa. Each 1% of volume changes a by 0.43%, b by 0.29% and c by 0.23%, and the angles too.", "The r²SCAN+rVV10 gap changes by −20 meV when squeezed and by −1 meV when stretched. Those make no single slope. The squeezed side alone gives a dE/d ln V of 0.98 eV and the stretched side −0.07, and neither counts as a result.", "The least direct gap changes by −42 meV when squeezed and by +42 meV when stretched, so its dE/d ln V is 2.10 eV and its dE/dP is −121.3 meV per GPa."]}, "run_times": {"this_property": ["r²SCAN+rVV10 relaxation in a fixed cell, 7 runs (14 atoms, 120 k-points): from 9 s (1 step) to 32 s (4 steps) on 16 vCPUs (Intel Xeon), summing to 2.5 min.", "r²SCAN+rVV10 single point with band energies, 3 runs (14 atoms, 24 k-points, bands at 52 k-points): 7 to 11 s each on 16 vCPUs (Intel Xeon), summing to 27 s.", "Together these used 48 vCPU-minutes."]}}